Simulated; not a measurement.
{"formula": "SrCr2P2", "space_group": "I4/mmm", "property": "relaxed structure and formation energy", "method": {"name": "r²SCAN", "program": "dft", "known_error": "On magnetic metals in our tests, it missed measured formation enthalpies by 0.08 eV per atom and volumes by 2% on average. Its competing phases and elements may have used any of our builds. Put on one zero, their energies agreed within 0.13 meV per atom in nine of ten, but about one magnetic run in fifty ended in another state."}, "notes": ["A learned potential took the relaxation's first steps, and DFT finished it. No distortion of lower symmetry was looked for, except any that an order of spins or orbitals brings, so the crystal may be unstable against one.", "The hull is built from a list of measured and predicted phases of these elements, in the same method. Most of those were relaxed by a learned potential and then loosely by DFT, which in a few left the potential's cell as it was.", "In our tests the cohesive energies of 22 transition metals missed by 0.4 eV per atom on average, and a compound carries its elements' errors in proportion.", "The states at the Fermi level are averaged over about 0.1 eV.", "Our list of phases has no other structure of this formula, so none was compared.", "r²SCAN puts the magnetic metals Cr, Fe and Co too low in energy beside many of their compounds, so one that has been made can seem unstable, most of all where that element is among its competing phases. In our tests, the formation energies of CoSb, Co₂P, Zr₂Co, HfCo₂, FeGe, FeSi and Cr₃Si lay about 0.1 to 0.2 eV per atom above measured ones, but those of Pt's alloys with Cr or Fe (CrPt₃, FePt, FePt₃ and Fe₃Pt) lay about as far below.", "r²SCAN can give a metal moments that are too large, or that the real one lacks, and can choose the wrong order.", "r²SCAN's large moments on Cr made several metals' volumes over 5% too large in our tests."], "structure": {"cell": {"a": 3.957, "c": 12.054}, "sites": [["Sr", "2a", 0, 0, 0], ["Cr", "4d", 0, 0.5, 0.25], ["P", "4e", 0, 0, 0.3611]], "relaxed_in": "r²SCAN", "before_relaxation": {"source": "a calculated one, made by putting other elements into a structure from the Materials Project or the Crystallography Open Database and relaxing it with the learned potential PET-OMat", "space_group": "I4/mmm", "cell": {"a": 3.955, "c": 11.846}, "sites": [["Sr", "2a", 0, 0, 0], ["Cr", "4d", 0, 0.5, 0.25], ["P", "4e", 0, 0, 0.3543]]}}, "values": {"formation_energy_eV_per_atom": -0.813, "energy_above_hull_meV_per_atom": 0, "cohesive_energy_eV_per_atom": 3.92, "band_gap_eV": 0.0, "states_at_fermi_level_per_eV_per_atom": 0.45, "unenhanced_sommerfeld_coefficient_mJ_per_K2_per_mol_of_atoms": 1.07, "density_g_per_cm3": 4.46, "volume_Å3_per_atom": 18.87, "magnetic_order": "antiferromagnetic", "kind_of_order_is_decided_in_this_method": true, "net_moment_μB_per_formula_unit": 0.0, "dimensions_of_bonding": 3, "is_polar": false, "nearest_neighbours_Å": {"Cr–P": 2.39, "Sr–P": 3.26}, "neighbours": {"Sr": "8 P at 3.26 Å [SrP₈ cube]", "Cr": "4 P at 2.39 Å and 4 Cr at 2.80 Å [CrP₄ tetrahedron]", "P": "4 Cr at 2.39 Å and 4 Sr at 3.26 Å"}, "shortest_distances_of_other_pairs_Å": {"Sr–Cr": 3.6, "Sr–Sr": 3.96}, "lowest_mixture_of_other_formulas": [{"formula": "Cr2P", "space_group": "P-62m", "share_of_atoms": 0.36, "formation_energy_eV_per_atom": -0.406, "structure_is_from": "the Materials Project"}, {"formula": "Sr5P4", "space_group": "Cmce", "share_of_atoms": 0.36, "formation_energy_eV_per_atom": -1.285, "structure_is_by_analogy": true}, {"formula": "Cr4P3", "space_group": "C2/m", "share_of_atoms": 0.28, "formation_energy_eV_per_atom": -0.501, "structure_is_by_analogy": true}], "energy_above_that_mixture_meV_per_atom": -64}, "notes_on_the_results": {"notes": ["Through its 8 P, Sr shares faces with 4 Sr, edges with 4 Sr and 8 Cr, and corners with 16 Cr. Through its 4 P, Cr shares edges with 4 Sr and 4 Cr, and corners with 8 Sr and 4 Cr (Cr–P–Cr 112°).", "The formation energy is relative to fcc Sr (ferromagnetic in r²SCAN, unlike the real metal; the moments lower that metal by about 8 meV per Sr atom), antiferromagnetic bcc Cr and black P (measured enthalpies usually start from red P or else from white P, which lies higher)."]}, "run_times": {"relaxation_and_ground_state": ["The learned potential PET-OMat, first guess at the structure, which DFT may not use (5 atoms): 9 s on 4 vCPUs (Intel Xeon).", "r²SCAN single point, 10 runs: from 6 s (5 atoms, 100 k-points, spin-polarised) to 19 s (5 atoms, 972 k-points, spin-polarised) on 4 vCPUs (AMD EPYC), summing to 1.9 min.", "r²SCAN single point, 5 runs (spin-polarised): from 9 s to 11 s (both of those: 20 atoms, 128 k-points, light settings) on 16 vCPUs (AMD EPYC), summing to 49 s.", "r²SCAN relaxation (5 atoms, 400 k-points, spin-polarised, 6 steps): 17 s on 4 vCPUs (AMD EPYC).", "r²SCAN relaxation, 3 runs (spin-polarised): from 11 s (10 atoms, 196 k-points, 6 steps) to 17 s (20 atoms, 98 k-points, 6 steps) on 16 vCPUs (AMD EPYC), summing to 41 s.", "r²SCAN single point with band energies (10 atoms, 486 k-points, bands at 126 k-points, spin-polarised): 15 s on 16 vCPUs (AMD EPYC).", "Together these used 37 vCPU-minutes."]}}